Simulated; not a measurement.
{"step": "SiHI* → SiH* + I*", "face": "Ti₅Si₃(0001)", "about": "Part of a network of reactions for the thermal atomic layer deposition of Ti5Si3 on itself. The slab was cut from the crystal at rev-vdW-DF2's lattice (a = 7.444, c = 5.105 Å), and is 7.7 Å thick, with its lowest 53% of atoms held and Si and Ti outermost. In rev-vdW-DF2 it had the lowest surface energy of 13 endings of 3 low-index faces that aren't polar, each in its smallest cell, at chemical potentials midway between those of the film's equilibria with its two neighbouring solids. It's a magnet in rev-vdW-DF2, with up to 0.3 μB on an atom, and the learned potentials that proposed its structures take no spin. In rev-vdW-DF2's tests of this slab with Cl, CO and an adatom, a finer k-mesh than the energies' moved an energy of adsorption by up to 0.005 eV (0.2%), and more held layers by 0.08 eV (3.8%), where the percentages are of those energies' mean size. The moments lie in the slab's held underside, and the calculated crystal has none. They vary by a few μB a cell with the method and the k-mesh, at little cost in energy. r²SCAN+rVV10 would make the clean slab a stronger magnet, and 10 meV an atom lower than without spin, but that state isn't used.", "method": "Plane-wave PAW DFT in our DFT code. rev-vdW-DF2 made the structures and vibrations, from starts that learned potentials proposed, and r²SCAN+rVV10, optB88-vdW and RPBE are single points on those structures. optB88-vdW is close kin to rev-vdW-DF2, so their agreement shows little, and RPBE has no dispersion, so it binds large fragments too weakly. A star marks what is adsorbed. Each fragment is alone in its cell on a clean face, where a film that grows is crowded and rough. Energies are electronic, with no zero-point energy unless they say so. The slab is Ti54Si36, with its lowest 48 atoms held, in a cell of 1.44 nm² by 25 Å, with a dipole correction. Its k-mesh is 2×2 shifted for structures and 3×3 shifted for energies, which are extrapolated from a Gaussian smearing of 0.2 eV. Each energy had a search for lower electronic states. rev-vdW-DF2's also tested for a magnet, and the other methods have spin only where it found one. Wavenumbers are with the slab held still, so by the reduced mass the stretch of a bond to one of its atoms is too low, by up to about half where that atom is much the lighter. Reactants and products are each at their lowest found, and apart, from runs that aren't among those timed here. Atoms count as bonded within 1.22 times the sum of their covalent radii plus 0.1 Å, and hollows of different stacking aren't told apart.", "search": "The learned potential PET-MAD began 18 scans and 40 guesses with the bonds half made, and refined the lowest, which it also tried at 24 other places. Another learned potential climbed from 32 copies of the lowest tops. A second search began from a low pose of SiHI* that DFT had relaxed, and DFT also tried pulling that apart. DFT tried 3 of the lowest paths, and a lower one may exist. Moves between sites and conformers are taken to be faster than the step. One calculator jumped between all these structures, which is the likely cause of any warning on its trajectory's energy.", "known_errors": ["Against 15 barriers of small molecules on Ru, Rh, Ir and NiAl, derived from measurements (three are those of functionals that match molecular beams, one of them RPBE), the mean absolute error was 0.41 eV (46% of the mean size) in rev-vdW-DF2, 0.50 (55%) in r²SCAN+rVV10, 0.35 (39%) in optB88-vdW and 0.16 (18%) in RPBE. On average rev-vdW-DF2 put the 7 from the gas 0.56 eV (77%) too low, the 5 splittings on the surface 0.29 eV (31%) too low and the 3 recombinations 0.28 eV (22%) too high. In rev-vdW-DF2, 29 differences between them of over 0.2 eV (0.87 on average) were 58% off, and 86% had the right sign. So rev-vdW-DF2 missed our pass mark (0.2 eV and 25%, with differences under 50% off and 85% right in sign). RPBE met it. Trends between faces are barely tested. No measured case had a halogen, a precursor or a large ligand, or was on Mo or a silicide.", "A random 162 steps were searched again on PET-MAD alone, about three times as hard and from another seed. In rev-vdW-DF2 its top was over 0.1 eV lower (about 14% of a typical barrier) in 24, and that much higher in 11. Only 10 of the lower ones were converged saddles that lead to the products, and those were at most 0.5 eV lower.", "As a test of the program alone, VASP made r²SCAN+rVV10 single points on the same structures for 1099 steps of smaller fragments without spin. Its barriers differed from our DFT code's by a mean 0.004 eV (0.6% of their mean size), and by at most 0.03."], "outcome": "On the lowest proposed path DFT found no saddle, and its start relaxed straight to the products. The top is no stationary point: DFT relaxed it with its reacting coordinates held where PET-MAD's path was highest, and with springs on any other bond within the adsorbate that was about to part.", "top_above_the_reactants_eV": {"r²SCAN+rVV10": 0.89, "optB88-vdW": 0.87, "RPBE": 0.79}, "reaction_energy_eV": {"rev-vdW-DF2": -1.07, "r²SCAN+rVV10": -1.12, "optB88-vdW": -1.03, "RPBE": -0.88, "range": "0.24 eV, 23% of their mean size (0.09 eV without RPBE)", "signs": "agree"}, "rates": {"about": "By transition-state theory, at kT/h over the highest in free energy of the top and the two sides, with no tunnelling, diffusion or count of equivalent paths. Where two fragments meet, a constant is per site, and is to be multiplied by both coverages. The adsorbate's atoms vibrate harmonically on a rigid slab, with imaginary modes and those under 50 cm⁻¹ raised to that, which understates the entropy of what is loosely bound.", "°C": [200, 300, 400], "forward": {"rev-vdW-DF2_zero_point_change_to_the_top_eV": -0.04, "rev-vdW-DF2_prefactor_over_the_top_at_300_°C_per_s": "3.2e+12", "log10_rate_constant_per_s": {"rev-vdW-DF2": [4.2, 5.7, 6.7], "r²SCAN+rVV10": [3.4, 5.1, 6.2], "optB88-vdW": [3.6, 5.2, 6.3], "RPBE": [4.5, 5.9, 6.9], "range": [1.1, 0.8, 0.7], "range_without_RPBE": [0.8, 0.6, 0.5]}}, "backward": {"rev-vdW-DF2_zero_point_change_to_the_top_eV": -0.03, "rev-vdW-DF2_prefactor_over_the_top_at_300_°C_per_s": "3.6e+12", "log10_rate_constant_per_s": {"rev-vdW-DF2": [-7.2, -3.7, -1.3], "r²SCAN+rVV10": [-8.5, -4.8, -2.2], "optB88-vdW": [-7.4, -3.9, -1.4], "RPBE": [-5.0, -1.9, 0.3], "range": [3.5, 2.9, 2.5], "range_without_RPBE": [1.3, 1.1, 0.9]}}}, "in_rev-vdW-DF2": {"apart": {"SiHI*": "Si to 3 Ti; H to 1 Ti; I to 1 Ti", "I*": "I to 3 Ti", "SiH*": "Si to 1 Si and 3 Ti; H to 1 Ti"}, "along_the_path": {"top": {"eV_against_the_top_on_the_structures_mesh": 0.0, "parting_Si1–I3_Å": 3.12, "bonded": "Si to 1 Si and 3 Ti; H to 1 Ti; I to 1 Ti"}, "after": {"eV_against_the_top_on_the_structures_mesh": -1.24, "parting_Si1–I3_Å": 4.86, "bonded": "Si to 2 Si and 2 Ti; H to 1 Ti; I to 3 Ti"}}, "at_the_top": {"bonds_to_the_slab_Å": {"Si1–Si(s)": [2.44], "Si1–Ti(s)": [2.59, 2.78, 2.89], "H2–Ti(s)": [2.07], "I3–Ti(s)": [2.7]}, "own_bonds_Å": {"Si1–H2": 1.61, "Si1–I3": 3.12}, "bader_charge_e": -0.75, "bader_charges_e": {"Si1": 0.32, "H2": -0.62, "I3": -0.46}, "work_function_eV": {"clean": 4.54, "with_it": 4.73}, "d_band_centre_of_the_bonded_atoms_when_clean_eV": 1.02, "moment_of_the_cell_μB": {"clean": 2.07, "with_it": 1.25}, "largest_move_of_a_slab_atom_Å": 0.24, "wavenumbers_cm-1": "15 36 113 139 167 250 472 736 1498", "structure_Å": "Si1 0.00 0.00 1.31; H2 -1.50 0.36 1.78; I3 0.43 -2.78 2.67; Ti(s) 0.01 -0.47 -1.24; Ti(s) 2.10 1.26 -0.01; Ti(s) -2.52 0.51 -0.02; Si(s) -0.33 1.91 -0.17; Ti(s) 0.52 -3.27 0.01"}}, "notes": ["Another path has a saddle in rev-vdW-DF2, at +0.15 eV from this top."], "doubts": ["Some of these results are doubtful; see the notes after them."], "notes_on_the_results": {"doubts": ["SiHI* has no spin in r²SCAN+rVV10, which would make the slab a stronger magnet. Its energy includes rev-vdW-DF2's change with spin less the clean slab's, of -0.01 eV.", "SiHI* had the program's warning on its electronic state: unconfirmed state.", "I* has no spin in r²SCAN+rVV10, which would make the slab a stronger magnet. Its energy includes rev-vdW-DF2's change with spin less the clean slab's, of -0.03 eV.", "I* had the program's warning on its electronic state: unconfirmed state.", "SiH* has no spin in r²SCAN+rVV10, which would make the slab a stronger magnet. Its energy includes rev-vdW-DF2's change with spin less the clean slab's, of -0.01 eV.", "SiH* had the program's warning on its electronic state: unconfirmed state.", "The top has no spin in r²SCAN+rVV10, which would make the slab a stronger magnet. Its energy includes rev-vdW-DF2's change with spin less the clean slab's, of -0.01 eV.", "The top had the program's warning on its electronic state: unconfirmed state."]}, "run_times": ["a search for a fragment's poses with the learned potential PET-MAD (93 atoms): 224 s on 16 vCPUs (AMD EPYC).", "a search for a step's saddles with the learned potential PET-MAD, 2 runs (93 atoms): 1,027 to 1,069 s each on 16 vCPUs (AMD EPYC).", "rev-vdW-DF2 search for a saddle and its ends in our DFT code, with the learned potential PET-MAD choosing the steps, 4 runs (93 atoms): 1,783 to 8,796 s each on 16 vCPUs (AMD EPYC, Intel Xeon).", "rev-vdW-DF2 relaxation of a slab in our DFT code (90 atoms): 360 s on 16 vCPUs (AMD EPYC).", "rev-vdW-DF2 single point on a slab in our DFT code, with a search for lower electronic states, 5 runs (90 to 93 atoms): 38 to 9,352 s each on 16 vCPUs (AMD EPYC, Intel Xeon).", "r²SCAN+rVV10 single point on a slab in our DFT code, with a search for lower electronic states, 2 runs (90 to 93 atoms): 211 to 334 s each on 16 vCPUs (AMD EPYC, Intel Xeon).", "optB88-vdW single point on a slab in our DFT code, with a search for lower electronic states, 2 runs (90 to 93 atoms): 889 to 1,249 s each on 16 vCPUs (AMD EPYC).", "RPBE single point on a slab in our DFT code, with a search for lower electronic states, 2 runs (90 to 93 atoms): 1,175 to 2,840 s each on 16 vCPUs (AMD EPYC, Intel Xeon).", "searches for saddles and their ends with a learned potential, and not DFT (93 atoms): 36 s on one shared H100.", "rev-vdW-DF2 force constants of an adsorbate by finite differences in our DFT code (93 atoms): 1,420 s on 16 vCPUs (Intel Xeon)."]}